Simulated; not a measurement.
{"formula": "Ba2Pt6SnAs", "space_group": "C2/m", "property": "Mössbauer parameters", "of": {"nucleus": "119Sn"}, "method": {"name": "r²SCAN", "program": "dft", "known_error": "In our tests its isomer shifts missed 27 measured ones by 0.12 mm/s on average, and its splittings were typically a quarter off, and too large for tin(II)."}, "notes": ["The parameters are for atoms at rest. Velocities are for the γ ray of 23.87 keV. The splitting has the sign of eQVzz, for the excited level's tabulated quadrupole moment Q of −132 mb (Stone, IAEA, INDC(NDS)-0833, 2021).", "The isomer shift is against CaSnO₃ or SnO₂, from the density at the nucleus by a straight line that is fitted to the measured shifts of 27 sites. How well it ranks similar crystals hasn't been tested.", "Spin–orbit coupling is left out, which can move the gradients at and beside Pt and Sn. In our tests it moved some heavy elements' by next to nothing, and Bi's in Bi₂Se₃ by over half."], "structure": {"cell": {"a": 12.423, "b": 5.686, "c": 8.467, "beta": 129.7}, "sites": [["Ba", "4i", 0.2497, 0, 0.8057], ["Pt", "4i", 0.2514, 0, 0.3736], ["Pt", "8j", 0.0361, 0.2492, 0.2961], ["Sn", "2a", 0, 0, 0], ["As", "2d", 0, 0.5, 0.5]], "relaxed_in": "r²SCAN", "starting_structure": "a calculated one from the Alexandria database"}, "values": {"sites": {"Sn": {"isomer_shift_mm_per_s": 1.44, "quadrupole_splitting_mm_per_s": 1.19, "Vzz_1e21_V_per_m2": -14.3, "asymmetry": 0.22, "Vzz_axis": "at 38° to its shortest bond (to Pt)"}}}, "ground_state": {"method": "r²SCAN", "program": "dft", "energy_above_hull_meV_per_atom": 56, "magnetic_order": "none"}, "notes_on_the_results": {"notes": ["By Löwdin's projections, Sn's valence shell holds 1.32 s and 2.83 p electrons, of which the p orbital along the axis of Vzz holds 1.02 electrons, and the two across it 0.90 each on average. These counts move charge from anions to cations, so they compare only between sites with like neighbours, and to about 0.03 electron. In our tests an imbalance of under 0.2 electron followed the gradient poorly. In a few test crystals an s electron was worth about +3.6 mm/s of shift, and a p electron −0.4."]}, "run_times": {"this_property": ["r²SCAN single point with electric field gradients, 2 runs (10 atoms): 32 s (864 k-points) and 39 s (1,792 k-points) on 16 vCPUs (AMD EPYC).", "r²SCAN single point (10 atoms, 384 k-points): 23 s on 16 vCPUs (Intel Xeon).", "Together these used 25 vCPU-minutes."]}}